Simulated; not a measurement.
{"formula": "PbTcO4Cl", "space_group": "Pmn2_1", "property": "band gap", "method": {"name": "HSE06, without phonons or spin–orbit coupling, but for the values that name the coupling", "program": "dft", "known_error": "In our tests on 25 oxides of early transition metals to which it gave 2 to 4 eV, HSE06 missed the measured gap, mostly an edge of absorption, by 0.4 eV on average, and was usually too wide."}, "notes": ["HSE06's band edges were sought on its k-mesh, at points where the ground state's bands lie at or near their edges, and where its own levels pointed to a narrower gap. So a place that symmetry doesn't fix is usually taken from those bands, and is only rough.", "The change that spin–orbit coupling makes to the gap is from HSE06 made self-consistent with it.", "In our tests on five halides of Tl or Pb, HSE06's gap with the coupling was 0.4 to 1.0 eV narrower than the measured one.", "Coordinates of k are in the reciprocal axes of the conventional cell."], "values": {"band_gap_eV": 3.74, "gap_type": "indirect", "valence_top_at": "Γ", "conduction_bottom_at": "near k = (0.33, 0, 0.5)", "least_direct_gap_eV": 3.92, "least_direct_gap_at": "near k = (0.17, 0, 0.4)", "band_gap_with_spin_orbit_eV": 3.61, "least_direct_gap_with_spin_orbit_eV": 3.81}, "structure": {"cell": {"a": 5.666, "b": 9.381, "c": 4.554}, "sites": [["Pb", "2a", 0, 0.1781, 0], ["Tc", "2a", 0, 0.6291, 0.0085], ["O", "2a", 0, 0.4558, 0.8907], ["O", "2a", 0, 0.628, 0.3803], ["O", "4b", 0.2489, 0.2816, 0.3973], ["Cl", "2a", 0, 0.9639, 0.4367]], "relaxed_in": "r²SCAN", "starting_structure": "a guess, made by putting other elements into another crystal's structure, and relaxing or resizing it with learned potentials"}, "ground_state": {"method": "r²SCAN", "program": "dft", "energy_above_hull_meV_per_atom": 0, "band_gap_eV": 2.99, "band_gap_with_spin_orbit_eV": 2.89, "magnetic_order": "none"}, "run_times": {"this_property": ["HSE06 single point with band energies, 2 runs (14 atoms): 8 s (18 k-points, bands at 2 k-points) and 30 s (60 k-points, bands at 12 k-points) on 16 vCPUs (AMD EPYC).", "HSE06+SOC single point with band energies (14 atoms, 18 k-points, bands at 2 k-points): 1.8 min on 16 vCPUs (Intel Xeon).", "Together these used 38 vCPU-minutes."]}}